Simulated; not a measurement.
{"material": "amorphous SiO₂/largely crystalline HfO₂ with an oxide layer of 50% Gd and 50% Y", "family": "dipole layers between amorphous silica and largely crystalline hafnia", "design": {"dopant": "Y", "codopant": "Gd", "share": 50}, "added_cations_1e14_per_cm2": {"Gd": 3.63, "Y": 3.63}, "method": "Learned potentials made this structure. NEP89 quenched the two films, and PET-MAD relaxed them, and then, with every mass set to 25 u, melted the middle of the stack at 5000 K, held it at 3200 K for 4.5 ps, cooled it to 1400 K in 9 ps and then to 100 K, and relaxed it. r²SCAN in VASP at 420 eV (PAW, Γ point, dipole correction) then relaxed it for up to 12 steps, towards 0.12 eV/Å. Atoms tagged 0 stayed where the potentials put them, and those tagged 2 moved as one body. A threshold shift is the vacuum step of a blank, which is the same stack with a layer of HfO₂, less this stack's. The learned potential is poor for open 4f shells, so it melted Y in place of Gd, and only the DFT relaxation tells the two apart. There Gd is trivalent, with its 4f electrons held in the core, so their levels are left out of the gap. Our DFT code has no PAW file of Eu, Gd or Yb with 4f in the core, so VASP calculated these cells. The undoped ones are our DFT code's.", "check_against_measurements": "This method missed its check: for six elements, differences between mean shifts were 0.32 V off, where 0.25 was allowed and predicting no change gives 0.44. That supports a large change's direction, and not its size. The other quantities are unchecked. Measured with Gd alone, in other stacks: about −0.35 V from a cap of unknown dose, though +0.11 V without the gate's silicon overlayer (Caraveo-Frescas et al., Applied Physics Letters, 2012). Measured with Y alone, in other stacks: −0.14 V for 0.1 nm of its oxide, and −0.22 V for 0.7 nm (Zheng et al., IEEE Transactions on Electron Devices, 2022).", "limits": "There is no silicon channel, gate metal or fixed charge, and the layer was put at the interface by hand. The potentials have no explicit long-range electrostatics. PET-MAD's energies favour large dipoles more than r²SCAN's do, so it probably exaggerates differences between layers. The slab's free faces can set its gap. The melt's height is fixed by an assumed volume for each oxide, which the added thickness mostly repeats.", "note": "This is one small glass. Its step scatters from glass to glass by 0.6 to 1.2 V, depending on the layer, so only the mean of many is a prediction. A state's shares are of its weight inside VASP's PAW spheres, and another division would give other shares.", "zero_of_the_shifts": "The blank only adds HfO₂ to HfO₂, which should shift nothing, yet its vacuum step lies 0.26 ± 0.05 V from that of the stack with no layer, for an unknown cause. So the zero of these shifts is unsure by about that much, and those from the blank were mostly more negative than the measured ones.", "threshold_shift_of_all_cells_V": {"mean": -0.5, "standard_error": 0.072, "cells": 128, "mean_from_the_stack_with_no_layer": -0.236}, "r2SCAN": {"vacuum_step_hafnia_less_silica_eV": -2.005, "slab_gap_eV": 3.772, "highest_filled_state_shares": {"O": 0.95, "Si": 0.01, "Hf": 0.0, "Gd": 0.01, "Y": 0.03}, "lowest_empty_state_shares": {"O": 0.14, "Si": 0.0, "Hf": 0.86, "Gd": 0.0, "Y": 0.0}, "threshold_shift_V": 0.446, "largest_force_left_eV_per_angstrom": 0.265, "dopants": {"Gd": {"effective_coordination_number": 5.07, "oxygen_bond_angstrom": 2.289, "share_of_its_oxygens_on_Si": 0.67, "share_of_its_oxygens_on_Hf": 0.28}, "Y": {"effective_coordination_number": 5.37, "oxygen_bond_angstrom": 2.29, "share_of_its_oxygens_on_Si": 0.43, "share_of_its_oxygens_on_Hf": 0.48}}, "Si_O_Si_bridges": 41, "oxygens_on_one_Si": 14, "O_O_bonds": 0}, "structure_from_the_learned_potentials": {"cell_angstrom": [10.5, 10.5, 29.0], "elements": "O O Si O O O O Si Si O O Si O O O Si O O Si Si Si O O Si O O O Si O O Si Si O O O O O Si Si O O O Si Si O O Si O O Si O O O O O O O O O Si O Si Si O O O O Si Si O O Si O Hf O Hf O Hf Hf O O Hf Hf O O O O Hf O O O O O O O Hf O Hf O Hf O Hf O O Hf O O Hf O O O Hf O Hf O O O O O Hf O O O Hf O O O O Hf Hf O Hf Hf Hf O O O Hf O O O O O Hf O O O Gd O Y O Y O O O O Gd Gd Y Gd Y O O O", "tags": "01110100010100111001001000001100110001001010111011101010000110101111011111221112112122221122211211111212211122222222111112111212122112122221122211111111111111111111", "positions_angstrom": [[2.293, 9.936, 7.052], [7.83, 0.614, 9.908], [5.868, 8.248, 11.866], [2.901, 4.897, 11.05], [10.026, 10.475, 7.257], [2.046, 1.681, 15.449], [7.614, 9.796, 5.948], [3.198, 8.731, 6.458], [0.568, 2.601, 8.525], [5.322, 2.07, 12.282], [9.346, 1.275, 5.16], [2.987, 9.449, 12.367], [1.461, 1.271, 8.533], [9.196, 4.045, 5.292], [9.995, 5.826, 12.027], [6.566, 6.31, 9.696], [6.467, 9.587, 12.529], [6.15, 9.936, 8.104], [1.002, 10.329, 7.951], [8.671, 3.057, 13.265], [3.392, 6.002, 7.334], [3.493, 7.612, 7.61], [4.573, 1.746, 14.992], [0.441, 7.893, 5.657], [5.853, 1.203, 6.142], [0.282, 7.858, 7.299], [1.754, 5.787, 7.4], [6.083, 5.442, 6.599], [8.194, 6.275, 9.985], [5.161, 0.332, 10.284], [0.398, 6.431, 8.109], [9.341, 2.633, 6.081], [5.817, 5.153, 10.523], [3.817, 2.705, 10.267], [2.081, 8.043, 5.385], [0.166, 2.857, 6.983], [4.703, 9.292, 5.976], [3.061, 4.074, 9.646], [6.062, 10.117, 6.487], [10.09, 9.16, 5.076], [7.601, 4.34, 13.161], [6.029, 2.026, 8.603], [6.958, 5.776, 13.697], [9.2, 10.286, 5.852], [0.859, 9.421, 9.298], [1.548, 3.717, 9.157], [0.28, 9.386, 10.804], [9.614, 5.577, 7.513], [10.143, 0.344, 11.155], [4.35, 1.413, 11.157], [9.78, 2.402, 9.493], [6.267, 6.156, 8.042], [6.572, 6.956, 12.652], [4.55, 5.86, 6.132], [1.51, 8.984, 11.817], [10.116, 6.56, 5.145], [7.469, 5.895, 5.826], [5.995, 3.833, 6.603], [8.076, 2.392, 7.06], [6.356, 0.566, 9.247], [4.205, 8.419, 12.026], [9.087, 5.544, 5.937], [9.069, 1.428, 10.583], [3.85, 4.76, 8.303], [9.616, 8.287, 11.037], [5.441, 5.312, 14.16], [6.105, 7.798, 10.298], [3.248, 2.723, 15.034], [6.465, 2.39, 7.085], [8.544, 2.348, 11.796], [0.336, 6.485, 9.68], [9.571, 6.665, 10.749], [4.274, 10.186, 18.059], [9.834, 3.355, 18.63], [4.651, 0.596, 21.915], [8.143, 1.858, 23.493], [4.694, 7.457, 17.969], [1.101, 5.886, 19.853], [3.045, 3.544, 18.516], [6.389, 3.009, 23.922], [9.828, 9.923, 20.302], [8.277, 0.674, 19.782], [9.889, 4.443, 22.391], [9.915, 1.954, 20.165], [4.65, 5.846, 21.909], [9.896, 0.567, 23.868], [1.14, 0.601, 21.91], [4.645, 7.105, 23.491], [8.326, 4.944, 18.501], [10.208, 3.336, 13.718], [9.898, 8.258, 23.92], [8.146, 8.574, 22.107], [4.648, 8.572, 22.102], [3.404, 3.749, 16.372], [7.936, 6.339, 14.833], [4.644, 1.858, 23.494], [10.263, 7.045, 16.467], [4.769, 6.293, 19.801], [6.331, 10.404, 20.038], [8.681, 5.717, 16.537], [4.969, 2.431, 18.737], [1.14, 1.858, 23.492], [10.101, 7.201, 19.424], [1.14, 3.325, 22.101], [1.142, 7.109, 23.487], [6.569, 4.848, 16.696], [1.191, 4.459, 18.394], [2.94, 8.657, 18.422], [6.4, 0.568, 23.865], [4.643, 3.32, 22.099], [2.892, 5.816, 23.853], [9.896, 9.695, 22.394], [8.139, 5.851, 21.91], [2.891, 4.439, 22.388], [8.14, 3.324, 22.103], [1.134, 5.849, 21.907], [6.463, 7.398, 19.958], [2.947, 4.637, 20.274], [6.34, 4.781, 20.2], [9.831, 8.754, 17.555], [1.875, 6.248, 14.208], [2.893, 8.256, 23.919], [8.027, 7.406, 17.741], [6.466, 3.818, 18.41], [2.63, 1.878, 19.567], [6.394, 5.816, 23.867], [2.914, 9.913, 20.246], [6.393, 8.258, 23.924], [4.453, 0.771, 19.783], [6.399, 9.691, 22.396], [8.151, 0.6, 21.912], [0.944, 0.645, 19.683], [8.232, 6.443, 19.809], [6.392, 4.443, 22.393], [10.234, 9.814, 15.925], [9.891, 3.01, 23.92], [2.893, 0.566, 23.861], [8.145, 7.106, 23.495], [2.892, 3.007, 23.919], [2.772, 7.121, 19.714], [9.946, 4.709, 20.325], [1.145, 8.575, 22.097], [9.89, 5.817, 23.863], [2.896, 9.691, 22.394], [9.552, 3.807, 16.595], [3.202, 0.492, 11.849], [5.81, 9.814, 15.721], [3.681, 10.346, 15.754], [8.184, 1.905, 14.356], [10.314, 1.759, 15.677], [3.047, 3.573, 13.683], [6.364, 8.998, 17.736], [2.612, 8.426, 16.48], [8.307, 10.044, 18.099], [4.555, 4.936, 18.308], [2.762, 9.476, 13.975], [1.256, 4.823, 12.815], [4.6, 5.66, 16.149], [4.801, 4.261, 12.17], [6.355, 0.696, 13.934], [1.144, 8.048, 14.872], [0.356, 1.708, 17.886], [7.865, 2.366, 18.664], [1.069, 9.498, 18.415]]}, "structure_after_r2SCAN": {"cell_angstrom": [10.5, 10.5, 29.0], "elements": "O O Si O O O O Si Si O O Si O O O Si O O Si Si Si O O Si O O O Si O O Si Si O O O O O Si Si O O O Si Si O O Si O O Si O O O O O O O O O Si O Si Si O O O O Si Si O O Si O Hf O Hf O Hf Hf O O Hf Hf O O O O Hf O O O O O O O Hf O Hf O Hf O Hf O O Hf O O Hf O O O Hf O Hf O O O O O Hf O O O Hf O O O O Hf Hf O Hf Hf Hf O O O Hf O O O O O Hf O O O Gd O Y O Y O O O O Gd Gd Y Gd Y O O O", "tags": "01110100010100111001001000001100110001001010111011101010000110101111011111221112112122221122211211111212211122222222111112111212122112122221122211111111111111111111", "positions_angstrom": [[2.293, 9.936, 7.052], [7.789, 0.609, 9.911], [5.712, 8.361, 11.657], [2.863, 4.989, 10.97], [10.026, 10.475, 7.257], [1.858, 1.838, 15.136], [7.614, 9.796, 5.948], [3.198, 8.731, 6.458], [0.568, 2.601, 8.525], [5.166, 2.044, 12.206], [9.346, 1.275, 5.16], [2.854, 9.438, 12.206], [1.461, 1.271, 8.533], [9.196, 4.045, 5.292], [9.973, 6.208, 12.127], [6.526, 6.358, 9.663], [6.235, 9.702, 12.381], [6.15, 9.936, 8.104], [1.002, 10.329, 7.951], [8.544, 3.25, 13.104], [3.392, 6.002, 7.334], [3.493, 7.612, 7.61], [4.44, 1.996, 14.902], [0.441, 7.893, 5.657], [5.853, 1.203, 6.142], [0.282, 7.858, 7.299], [1.754, 5.787, 7.4], [6.083, 5.442, 6.599], [8.137, 6.279, 10.017], [5.064, 0.34, 10.199], [0.398, 6.431, 8.109], [9.341, 2.633, 6.081], [5.763, 5.202, 10.475], [3.719, 2.728, 10.215], [2.081, 8.043, 5.385], [0.166, 2.857, 6.983], [4.703, 9.292, 5.976], [3.006, 4.112, 9.602], [6.062, 10.117, 6.487], [10.09, 9.16, 5.076], [7.427, 4.479, 12.975], [6.029, 2.026, 8.603], [6.78, 5.939, 13.46], [9.2, 10.286, 5.852], [0.88, 9.448, 9.308], [1.49, 3.759, 9.146], [0.17, 9.465, 10.748], [9.614, 5.577, 7.513], [10.095, 0.435, 11.151], [4.217, 1.398, 11.057], [9.751, 2.421, 9.452], [6.267, 6.156, 8.042], [6.437, 7.109, 12.424], [4.55, 5.86, 6.132], [1.317, 8.965, 11.819], [10.116, 6.56, 5.145], [7.469, 5.895, 5.826], [5.995, 3.833, 6.603], [8.076, 2.392, 7.06], [6.322, 0.563, 9.237], [4.038, 8.424, 11.764], [9.087, 5.544, 5.937], [9.002, 1.486, 10.537], [3.85, 4.76, 8.303], [9.433, 8.438, 10.819], [5.249, 5.492, 13.889], [6.033, 7.881, 10.116], [3.077, 2.896, 14.861], [6.465, 2.39, 7.085], [8.423, 2.468, 11.675], [0.276, 6.503, 9.688], [9.493, 6.8, 10.716], [3.921, 10.632, 17.804], [9.471, 3.829, 18.312], [4.269, 1.152, 21.582], [7.761, 2.414, 23.161], [4.278, 7.983, 17.801], [0.737, 6.364, 19.531], [2.678, 4.003, 18.237], [6.007, 3.565, 23.59], [9.464, 10.445, 20.01], [7.911, 1.167, 19.443], [9.507, 5.0, 22.058], [9.544, 2.442, 19.82], [4.268, 6.402, 21.576], [9.514, 1.124, 23.535], [0.757, 1.158, 21.577], [4.263, 7.662, 23.158], [7.95, 5.376, 18.242], [10.088, 3.576, 13.51], [9.516, 8.815, 23.588], [7.764, 9.13, 21.774], [4.265, 9.129, 21.769], [3.043, 3.984, 16.134], [7.783, 6.578, 14.51], [4.261, 2.414, 23.161], [9.952, 7.42, 16.196], [4.375, 6.747, 19.458], [5.976, 10.876, 19.743], [8.338, 6.111, 16.29], [4.603, 2.931, 18.48], [0.758, 2.415, 23.16], [9.762, 7.682, 19.102], [0.758, 3.882, 21.768], [0.76, 7.665, 23.154], [6.23, 5.333, 16.406], [0.838, 4.93, 18.092], [2.552, 9.134, 18.222], [6.017, 1.124, 23.532], [4.26, 3.876, 21.766], [2.51, 6.372, 23.52], [9.513, 10.252, 22.061], [7.756, 6.408, 21.577], [2.509, 4.995, 22.056], [7.758, 3.881, 21.77], [0.752, 6.405, 21.574], [6.12, 7.854, 19.611], [2.59, 5.143, 19.96], [5.931, 5.271, 19.871], [9.513, 9.154, 17.255], [2.031, 6.391, 14.326], [2.511, 8.812, 23.586], [7.731, 7.839, 17.465], [6.088, 4.309, 18.078], [2.278, 2.359, 19.292], [6.011, 6.373, 23.534], [2.527, 10.432, 19.955], [6.011, 8.814, 23.591], [4.089, 1.269, 19.462], [6.016, 10.248, 22.064], [7.769, 1.157, 21.579], [0.582, 1.134, 19.375], [7.883, 6.913, 19.486], [6.009, 4.999, 22.06], [9.998, 10.15, 15.607], [9.508, 3.566, 23.588], [2.511, 1.123, 23.528], [7.762, 7.662, 23.162], [2.51, 3.564, 23.586], [2.371, 7.606, 19.477], [9.58, 5.216, 20.006], [0.763, 9.132, 21.764], [9.507, 6.374, 23.53], [2.514, 10.248, 22.061], [9.204, 4.262, 16.323], [3.024, 0.479, 11.674], [5.588, 9.998, 15.554], [3.452, 10.556, 15.52], [8.092, 2.118, 14.221], [10.12, 1.974, 15.436], [2.958, 3.734, 13.493], [6.048, 9.364, 17.634], [2.184, 8.756, 16.317], [8.021, 10.485, 17.808], [4.14, 5.421, 17.929], [2.714, 9.433, 13.811], [1.246, 5.048, 12.718], [3.999, 6.006, 15.632], [4.741, 4.24, 12.048], [6.268, 0.812, 13.841], [0.908, 8.215, 14.66], [0.071, 2.19, 17.594], [7.487, 2.843, 18.344], [0.688, 9.988, 18.143]]}, "run_times": ["melt and quench of 2 cells with the learned potential PET-MAD, 64 runs (164 atoms): 1,919 to 4,267 s each on 4 vCPUs (AMD EPYC, Intel Xeon).", "r²SCAN relaxation in VASP, 128 runs (164 atoms): 941 to 3,904 s each on 16 vCPUs (AMD EPYC, Intel Xeon).", "HSE06 single point in VASP, 4 runs (164 atoms): 1,253 to 2,311 s each on 16 vCPUs (AMD EPYC, Intel Xeon)."]}